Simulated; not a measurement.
{"formula": "TiFePd14", "space_group": "P4/mmm", "property": "electric field gradients and quadrupole couplings", "method": {"name": "r²SCAN", "program": "our DFT code", "known_error": "In our tests on 74 crystals, none a known magnet or with a U, 83 quadrupole couplings lay typically 10% from the measured ones, but small ones can be far off, and in four salts with nearly degenerate d orbitals Fe's Mössbauer splittings were mostly 1.6 to 3 times too large."}, "notes": ["The gradients are for atoms at rest. Vzz is the tensor's principal value of largest size. A coupling is the size of eQVzz/h, for the isotope's tabulated quadrupole moment Q (Stone, IAEA, INDC(NDS)-0833, 2021). A site's number counts its element's sites in the structure's order.", "The gradients are those of the magnetic state, whose order, uneven filling of the orbitals or slight distortion can give a site a gradient or an asymmetry that the structure's symmetry forbids. Where it makes a site's atoms differ, the largest is given. An NQR line leaves out the hyperfine field of that order, which would split it.", "The remaining notes are on the crystal's structure and ground state.", "r²SCAN puts the magnetic metals Cr, Fe and Co too low in energy beside many of their compounds, so one that has been made can seem unstable, most of all where that element is among its competing phases.", "r²SCAN can give a metal moments that are too large, or that the real one lacks, and can choose the wrong order."], "caution": "Some of these results are doubtful; see the notes after them.", "structure": {"cell": {"a": 5.523, "c": 7.748}, "sites": [["Ti", "1a", 0, 0, 0], ["Fe", "1c", 0.5, 0.5, 0], ["Pd", "1b", 0, 0, 0.5], ["Pd", "1d", 0.5, 0.5, 0.5], ["Pd", "2e", 0, 0.5, 0.5], ["Pd", "2f", 0, 0.5, 0], ["Pd", "8r", 0.2496, 0.2496, 0.2416]], "relaxed_in": "r²SCAN", "starting_structure": "a calculated one from the Alexandria database"}, "values": {"sites": {"Ti": {"Vzz_1e21_V_per_m2": -1.1, "asymmetry": 0.0, "Vzz_axis": "along c", "isotope": "49Ti", "quadrupole_coupling_size_MHz": 6.56, "highest_NQR_line_MHz": 1.4}, "Fe": {"Vzz_1e21_V_per_m2": -2.32, "asymmetry": 0.0}, "Pd1": {"Vzz_1e21_V_per_m2": -2.35, "asymmetry": 0.0, "isotope": "105Pd", "quadrupole_coupling_size_MHz": 37.5, "highest_NQR_line_MHz": 11.2}, "Pd2": {"Vzz_1e21_V_per_m2": -3.28, "asymmetry": 0.0, "isotope": "105Pd", "quadrupole_coupling_size_MHz": 52.4, "highest_NQR_line_MHz": 15.7}, "Pd3": {"Vzz_1e21_V_per_m2": 0.48, "asymmetry": 0.15, "isotope": "105Pd", "quadrupole_coupling_size_MHz": 7.72, "highest_NQR_line_MHz": 2.31}, "Pd4": {"Vzz_1e21_V_per_m2": 5.33, "asymmetry": 0.84, "isotope": "105Pd", "quadrupole_coupling_size_MHz": 85.0, "highest_NQR_line_MHz": 23.1}, "Pd5": {"Vzz_1e21_V_per_m2": 3.15, "asymmetry": 0.91, "isotope": "105Pd", "quadrupole_coupling_size_MHz": 50.3, "highest_NQR_line_MHz": 13.5}}}, "ground_state": {"method": "r²SCAN", "program": "our DFT code", "energy_above_hull_meV_per_atom": 26, "magnetic_order": "ferromagnetic"}, "notes_on_the_results": {"notes": ["The gradient at Pd1, Pd2, Pd3, Pd4 and Pd5 is what is left of large parts that cancel. In our repeats of gradients over 0.3 × 10²¹ V/m² that passed our other checks, our DFT code's and VASP's sizes differed by over a quarter at 3 of 36 sites of Pd and 12 of 55 of Pt.", "At Fe, Pd1, Pd2, Pd3, Pd4 and Pd5, a coarser mesh of k-points may change the gradient by up to a quarter, or by 0.04 × 10²¹ V/m² where it is small.", "Where the asymmetry is near 1, Vzz's sign and axis say little."]}, "run_times": {"this_property": ["Our DFT code, r²SCAN single point with electric field gradients, 2 runs (16 atoms, spin-polarised): 50 s (768 k-points) and 56 s (392 k-points) on 16 vCPUs."]}}